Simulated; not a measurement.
{"formula": "La2Rh4Sn3Ge", "space_group": "P-4m2", "property": "optical response and colour of a metal", "method": {"name": "r²SCAN", "program": "dft", "known_error": "In our tests on 21 metals, its reflectance near 633 nm missed the measured one by 4 percentage points in the median, but by 19 to 28 in copper, TiN and AuAl₂, and in an earlier test by 38 in VN."}, "notes": ["The spectrum is that of independent particles, without local fields or spin–orbit coupling. The free electrons' damping isn't calculated, but taken as 0.1 eV. The transitions between bands are smeared by 0.1 eV, and their lifetimes, which would smooth peaks and dips, are left out.", "A reflectance is a flat surface's at normal incidence, and the colour is that of its mirror reflection in daylight. They and ε are means over polarisations. The film is free-standing and has that mean ε, and the sunlight is AM1.5G. The sphere is far smaller than the wavelength, and a value for a range is a mean over photon energy.", "r²SCAN misplaces the f levels of La, so the transitions from or to them are unreliable.", "The lowest plasmon is taken as the first energy at which ε₁ rises through zero with an ε₂ under 2, or under 5 if that zero is sharp. The strongest peak of energy loss can lie far higher. Over 8 eV ε₁ often grazes zero, so the plasmon can be many eV wide, and another zero could have counted. Its energy hasn't been tested against measurement."], "structure": {"cell": {"a": 4.475, "c": 10.549}, "sites": [["La", "2g", 0, 0.5, 0.2582], ["Rh", "1a", 0, 0, 0], ["Rh", "1b", 0.5, 0.5, 0], ["Rh", "2g", 0, 0.5, 0.6223], ["Sn", "1c", 0.5, 0.5, 0.5], ["Sn", "2g", 0, 0.5, 0.8693], ["Ge", "1d", 0, 0, 0.5]], "relaxed_in": "r²SCAN", "starting_structure": "a calculated one from the Alexandria database"}, "values": {"unscreened_plasma_energy_of_free_electrons_eV": 3.81, "least_unscreened_plasma_energy_over_polarisations_eV": 2.32, "polarisation_of_plasmon_and_onset": "across c", "lowest_plasmon_eV": 12.61, "interband_onset_eV": null, "reflectance_percent": {"450 nm": 45, "550 nm": 49, "633 nm": 47, "650 nm": 47}, "permittivity_at_633_nm": {"ε1": -0.03, "ε2": 13}, "interband_ε2": {"0.5 eV": 67, "0.75 eV": 54, "1 eV": 38, "1.25 eV": 21, "1.5 eV": 17, "2 eV": 13, "3 eV": 8.9, "5 eV": 7.4}, "plasmonic_quality_−ε1/ε2_at_633_nm": 0.0, "colour_CIELAB": {"L*": 75, "a*": -3, "b*": 3, "C*": 5}, "sunlight_absorbed_by_an_opaque_piece_percent": 43, "daylight_through_a_10_nm_film_percent": 32, "width_of_hyperbolic_range_eV": 0.0, "absorption_of_a_small_sphere_in_water_um2_per_um3": {"400 to 700 nm": 21, "700 to 1350 nm": 7.0}, "mean_interband_ε2_from_800_to_2500_nm": 38}, "ground_state": {"method": "r²SCAN", "program": "dft", "energy_above_hull_meV_per_atom": 42, "magnetic_order": "none"}, "notes_on_the_results": {"notes": ["The free electrons' plasma energy is 3.81 eV (4.4 across c and 2.3 along c). The plasmon is given for light polarised across c, where the crystal conducts best. That polarisation's ε₁ first rises through zero at 3.21 eV, but with an ε₂ of 8.4 that is too damped to count as a plasmon. The lowest zero that is sharp, or has little loss, is the plasmon at 12.61 eV.", "For light polarised across c, the ε₂ of the transitions between bands is already over 1 at 0.3 eV, the lowest energy that is looked at, so no onset is given. A clear window, in which it stays under 1 just above the plasmon, is looked for only where the plasmon lies under 5 eV.", "At 633 nm, by axis, ε is −0.18 + 15i across c and 0.27 + 9.8i along c. Depending on the polarisation, it reflects 49% across c and 41% along c, a contrast of 8 points.", "The absorption of a small sphere of it in water has no strong, clear peak between 0.5 and 5 eV, but rises to 53 μm² per μm³ by 5 eV. The sphere's plasmon needs ε₁ near −3.5 and a small ε₂.", "From 4.32 eV to 5.91 eV, ε₁ is negative for one polarisation and positive for another, and that is the widest of several such stretches. But to count as hyperbolic it has to be larger in size than ε₂ in both, and no such range is 0.05 eV wide. Within that stretch it comes nearest at 4.65 eV, where ε is 1.2 + 6.9i across c and −1.5 + 8.4i along c."]}, "run_times": {"this_property": ["r²SCAN single point with independent-particle optics (10 atoms, 294 k-points, 147-point k-mesh for the optics, 181 bands, k·p interpolation between the k-points): 1.8 min on 4 vCPUs (AMD EPYC)."]}}